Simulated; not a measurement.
{"formula": "PbHgPaBr6", "space_group": "P-31c", "property": "relaxed structure and formation energy", "method": {"name": "r²SCAN+rVV10", "program": "dft", "known_error": "On compounds of Pa to Cm in our tests, with or without rVV10, it missed over 50 measured formation enthalpies by 0.07 to 0.08 eV per atom and 147 volumes by 2.2% on average. Its competing phases and elements may have used any of our builds. Put on one zero, their energies agreed within 0.13 meV per atom in nine of ten, but about one magnetic run in fifty ended in another state."}, "notes": ["A learned potential took the relaxation's first steps, and DFT finished it. No distortion of lower symmetry was looked for, except any that an order of spins or orbitals brings, so the crystal may be unstable against one.", "The values with spin–orbit coupling rest on a further run, with no atom moved and the spins started along c. All the others leave it out. With Pa to Cm we haven't tested the coupling's effect on the formation energy against measurement, and it can differ much between functionals and between programs.", "The hull is built from a list of measured and predicted phases of these elements, in the same method. Most of those were relaxed by a learned potential and then loosely by DFT, which in a few left the potential's cell as it was.", "In our tests the cohesive energies of Th to Cm missed by up to 1 eV per atom.", "Without spin–orbit coupling, which lowers free atoms of Tl, Pb, Bi and Po, the cohesive energy is too high.", "Our list of phases has no other structure of this formula, so none was compared.", "Few compounds of Pa have been made, so a missing competing phase is likelier than usual.", "A partly filled 5f shell has several states in r²SCAN, and a calculation can end in one that is up to 0.1 eV per atom above the lowest, with another gap and another ranking of the magnetic orders.", "The moments on protactinium are the spins alone, without the orbital moment, which opposes the spin and is usually as large or larger. The real moments on protactinium, and their order, may be quite different, or they may vanish.", "Protactinium has no stable isotope, so this crystal is radioactive.", "Its two gaps alone don't show whether spin–orbit coupling has inverted the bands.", "With spin–orbit coupling a gap in r²SCAN+rVV10 is usually too narrow, unless the bands are inverted, so it needn't be nearer the real one than the gap without.", "r²SCAN+rVV10 can choose the wrong magnetic order, or give one to a crystal that really has none."], "caution": "Some of these results are doubtful; see the notes after them.", "values": {"formation_energy_eV_per_atom": -1.197, "energy_above_hull_meV_per_atom": 92, "cohesive_energy_eV_per_atom": 3.37, "band_gap_eV": 1.25, "gap_is_direct": false, "least_direct_gap_eV": 1.26, "density_g_per_cm3": 5.15, "volume_Å3_per_atom": 40.06, "magnetic_order": "ferromagnetic", "kind_of_order_is_decided_in_this_method": false, "net_moment_μB_per_formula_unit": 1.0, "formation_energy_with_spin_orbit_eV_per_atom": -1.154, "band_gap_with_spin_orbit_eV": 0.99, "dimensions_of_bonding": 3, "is_polar": false, "nearest_neighbours_Å": {"Pa–Br": 2.81, "Pb–Br": 3.02, "Hg–Br": 3.47}, "neighbours": {"Pb": "6 Br at 3.02 Å [PbBr₆ octahedron, angles 78 to 98°]", "Hg": "6 Br at 3.47 Å [HgBr₆ octahedron, angles 86 to 94°]", "Pa": "6 Br at 2.81 Å [PaBr₆ octahedron, angles 85 to 99°]", "Br": "1 Pa at 2.81 Å, 1 Pb at 3.02 Å and 1 Hg at 3.47 Å"}, "lowest_mixture_of_other_formulas": [{"formula": "PaBr4", "space_group": "I4_1/a", "share_of_atoms": 0.556, "formation_energy_eV_per_atom": -1.688, "structure_is_by_analogy": true}, {"formula": "PbBr2", "space_group": "Pnma", "share_of_atoms": 0.333, "formation_energy_eV_per_atom": -1.055, "structure_is_from": "the Materials Project"}, {"formula": "Hg", "share_of_atoms": 0.111}], "energy_above_that_mixture_meV_per_atom": 92}, "structure": {"cell": {"a": 7.673, "c": 14.142}, "sites": [["Pb", "2c", "1/3", "2/3", 0.25], ["Hg", "2b", 0, 0, 0], ["Pa", "2d", "2/3", "1/3", 0.25], ["Br", "12i", 0.0207, 0.3903, 0.6326]], "relaxed_in": "r²SCAN+rVV10", "before_relaxation": {"source": "a calculated one from the Alexandria database", "space_group": "P-31c", "cell": {"a": 7.633, "c": 17.875}, "sites": [["Pb", "2c", "1/3", "2/3", 0.25], ["Hg", "2b", 0, 0, 0], ["Pa", "2d", "2/3", "1/3", 0.25], ["Br", "12i", 0.0238, 0.3743, 0.6585]]}}, "notes_on_the_results": {"notes": ["The crystal's relaxation moved far from the starting structure.", "Through its 6 Br, Pb shares edges with 3 Pa, and corners with 6 Hg. Through its 6 Br, Hg shares corners with 6 Pb and 6 Pa. Through its 6 Br, Pa shares edges with 3 Pb, and corners with 6 Hg.", "The crystal's strongest bonds, judged by their lengths, formed layers before its relaxation, and now form a three-dimensional network. A bond that joins them, Hg–Br, has shortened from 3.96 to 3.47 Å.", "The formation energy is relative to fcc Pb, solid Hg, tetragonal Pa and solid Br₂.", "The PaBr₄ in the mixture lies 4 meV per atom below a measured form, which is in space group I4_1/amd (COD 1527192).", "The magnetic order is undecided, since the lowest states are too close to rank with confidence. The spins lie 7.7 Å or more apart and hardly couple, so they would be paramagnetic at all but the lowest temperatures.", "The band gap is indirect, from Γ to M. Both edges of the gap belong to the majority spin. The least direct gap within one spin lies at M. r²SCAN puts the filled 5f levels of protactinium too high and the empty ones too low, so the real gap may be much wider than r²SCAN's, as it was by 1.5 to 2 eV in our tests of three dioxides."]}, "run_times": {"relaxation_and_ground_state": ["The learned potential PET-MAD, first guess at the structure, which DFT may not use (18 atoms): 9 s on 4 vCPUs (AMD EPYC).", "r²SCAN+rVV10 single point, 5 runs (18 atoms): from 11 s (12 k-points, light settings) to 32 s (12 k-points, spin-polarised) on 4 vCPUs (Intel Xeon), summing to 1.7 min.", "r²SCAN+rVV10 single point, 10 runs (spin-polarised, light settings): from 11 s (36 atoms, 9 k-points) to 44 s (36 atoms, 16 k-points) on 16 vCPUs (Intel Xeon), summing to 3.9 min.", "r²SCAN+rVV10 relaxation, 4 runs (18 atoms, spin-polarised): from 8 s (18 k-points, 2 steps) to 44 s (75 k-points, 2 steps) on 16 vCPUs, summing to 2.0 min.", "r²SCAN+rVV10 single point with band energies, 3 runs (18 atoms, spin-polarised): from 13 s (12 k-points, bands at 11 k-points) to 72 s (75 k-points, bands at 33 k-points) on 16 vCPUs (Intel Xeon), summing to 2.0 min.", "r²SCAN+rVV10+SOC single point with band energies, 2 runs (18 atoms, 12 k-points): 50 s (bands at 11 k-points) and 55 s (with a search for the band edges over many further k-points) on 16 vCPUs (Intel Xeon).", "Together these used 2.7 vCPU-hours."]}}